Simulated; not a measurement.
{"formula": "RbScGa2Cl6", "space_group": "R3", "property": "effective masses", "method": {"name": "r²SCAN+rVV10 without spin–orbit coupling or phonons, as the bare bands' conductivity masses, averaged over each edge's carriers at 300 K", "program": "The DFT code and BoltzTraP2 26.3.1"}, "notes": ["A carrier's mass is the harmonic mean over directions.", "The distance to the next band is the least at one k-point, among the states within 0.1 eV of the edge.", "Coordinates of k are in the reciprocal axes of the conventional cell.", "The remaining notes are on the crystal's structure and ground state.", "The gap of a halide in r²SCAN+rVV10 is typically 25 to 35% too narrow, by our tests."], "caution": "Some of these results are doubtful; see the notes after them.", "structure": {"cell": {"a": 7.464, "c": 18.287}, "sites": [["Rb", "3a", 0, 0, 0], ["Sc", "3a", 0, 0, 0.4822], ["Ga", "3a", 0, 0, 0.2774], ["Ga", "3a", 0, 0, 0.7913], ["Cl", "9b", 0.0304, 0.2928, 0.5541], ["Cl", "9b", 0.0286, 0.7528, 0.3937]], "relaxed_in": "r²SCAN+rVV10", "starting_structure": "a calculated one from the Alexandria database"}, "values": {"electron_mass_mₑ": 8.7, "electron_masses_by_direction_mₑ": {"in the ab plane": 11, "along c": 6.2}, "electron_density_of_states_mass_mₑ": 14, "effective_density_of_conduction_states_at_300_K_per_cm3": 1.3e+21, "conduction_bottom_at": "zone-boundary point k = (0.5, 0, 0.5)", "distance_to_the_next_conduction_band_eV": 0.0, "hole_mass_mₑ": 1.6, "hole_masses_by_direction_mₑ": {"in the ab plane": 1.2, "along c": 4.7}, "hole_density_of_states_mass_mₑ": 1.7, "effective_density_of_valence_states_at_300_K_per_cm3": 5.6e+19, "valence_top_at": "Γ", "distance_to_the_next_valence_band_eV": 0.74}, "ground_state": {"method": "r²SCAN+rVV10", "program": "dft", "energy_above_hull_meV_per_atom": 143, "magnetic_order": "none"}, "notes_on_the_results": {"on_the_method": {"known_error": "We have no test on bands as narrow as its electrons', whose masses depend strongly on the functional, and whose real carriers often hop as small polarons, while in our tests the holes' masses of nine semiconductors were 13% off HSE06's."}}, "run_times": {"this_property": ["r²SCAN+rVV10 single point with band energies (10 atoms, 3×3×3 k-mesh, bands at 40 k-points): 25 s on 4 vCPUs (Intel Xeon).", "r²SCAN+rVV10 single point with band energies, 4 runs (10 atoms, 3×3×3 k-mesh): from 7 s (bands at 279 k-points) to 24 s (bands at 320 k-points) on 16 vCPUs, summing to 62 s.", "BoltzTraP2, band interpolation and Boltzmann transport (10 atoms, 5 bands, 342 irreducible k-points): 5 s on 4 vCPUs (AMD EPYC).", "Together these used 19 vCPU-minutes."]}}